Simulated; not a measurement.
{"formula": "BaRuRhGe2", "space_group": "I-4m2", "property": "relaxed structure and formation energy", "method": {"name": "r²SCAN", "program": "dft", "known_error": "On alloys and other crystals with few anions or none in our tests, it missed measured formation enthalpies by 0.05 eV per atom and volumes by 1.5% on average. Its competing phases and elements may have used one too. Put on one zero, their energies agreed within 0.13 meV per atom in nine of ten, but about one magnetic run in fifty ended in another state."}, "notes": ["A learned potential took the relaxation's first steps, and DFT finished it. No distortion of lower symmetry was looked for, except any that an order of spins or orbitals brings, so the crystal may be unstable against one.", "The hull is built from a list of measured and predicted phases of these elements, in the same method. Most of those were relaxed by a learned potential and then loosely by DFT, which in a few left the potential's cell as it was.", "In our tests the cohesive energies of 22 transition metals missed by 0.4 eV per atom on average, and a compound carries its elements' errors in proportion.", "The states at the Fermi level are averaged over about 0.1 eV.", "The formation energy is relative to bcc Ba, hcp Ru, fcc Rh and diamond Ge.", "Our list of phases has no other structure of this formula, so none was compared."], "structure": {"cell": {"a": 4.291, "c": 11.485}, "sites": [["Ba", "2a", 0, 0, 0], ["Ru", "2c", 0, 0.5, 0.25], ["Rh", "2d", 0, 0.5, 0.75], ["Ge", "4e", 0, 0, 0.349]], "relaxed_in": "r²SCAN", "before_relaxation": {"source": "a calculated one from the Alexandria database", "space_group": "I-4m2", "cell": {"a": 4.328, "c": 11.44}, "sites": [["Ba", "2a", 0, 0, 0], ["Ru", "2c", 0, 0.5, 0.25], ["Rh", "2d", 0, 0.5, 0.75], ["Ge", "4e", 0, 0, 0.3517]]}}, "values": {"formation_energy_eV_per_atom": -0.688, "energy_above_hull_meV_per_atom": 0, "cohesive_energy_eV_per_atom": 4.99, "band_gap_eV": 0.0, "states_at_fermi_level_per_eV_per_atom": 0.37, "unenhanced_sommerfeld_coefficient_mJ_per_K2_per_mol_of_atoms": 0.87, "density_g_per_cm3": 7.64, "volume_Å3_per_atom": 21.15, "magnetic_order": "none", "dimensions_of_bonding": 3, "is_polar": false, "nearest_neighbours_Å": {"Rh–Ge": 2.43, "Ru–Ge": 2.43, "Ba–Ge": 3.49}, "neighbours": {"Ba": "8 Ge at 3.49 Å, 4 Ru at 3.58 Å and 4 Rh at 3.58 Å [2 more Ge at 4.01 Å]", "Ru": "4 Ge at 2.43 Å, 4 Rh at 3.03 Å and 4 Ba at 3.58 Å", "Rh": "4 Ge at 2.43 Å, 4 Ru at 3.03 Å and 4 Ba at 3.58 Å", "Ge": "2 Ru at 2.43 Å, 2 Rh at 2.43 Å, 1 Ge at 3.47 Å and 4 Ba at 3.49 Å [1 more Ba at 4.01 Å]"}, "lowest_mixture_of_other_formulas": [{"formula": "BaRh2Ge2", "space_group": "I4/mmm", "share_of_atoms": 0.5, "formation_energy_eV_per_atom": -0.824, "structure_is_from": "the Materials Project"}, {"formula": "BaRu2Ge2", "space_group": "Fddd", "share_of_atoms": 0.5, "formation_energy_eV_per_atom": -0.538, "structure_is_from": "the Materials Project"}], "energy_above_that_mixture_meV_per_atom": -7}, "notes_on_the_results": {"notes": ["The relaxed crystal is itself among the listed phases, one from Alexandria.", "No lower state came from starting with parallel or opposed spins."]}, "run_times": {"relaxation_and_ground_state": ["The learned potential PET-MAD, first guess at the structure, which DFT may not use (5 atoms): 18 s on 4 vCPUs (AMD EPYC).", "r²SCAN single point, 8 runs: from 8 s (5 atoms, 288 k-points, light settings) to 44 s (10 atoms, 144 k-points, spin-polarised, light settings) on 4 vCPUs (AMD EPYC), summing to 2.5 min.", "r²SCAN single point (10 atoms, 144 k-points, spin-polarised, light settings): 16 s on 16 vCPUs (AMD EPYC).", "r²SCAN relaxation (5 atoms, 400 k-points, 6 steps): 23 s on 4 vCPUs (AMD EPYC).", "r²SCAN single point with band energies (5 atoms, 400 k-points, bands at 184 k-points): 30 s on 4 vCPUs (AMD EPYC).", "Together these used 19 vCPU-minutes."]}}